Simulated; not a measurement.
{"material": "Pnma Ni₃B(010) on P6₃/mmc NbSe₂(0001)", "family": "joints between two conductors", "design": {"substrate": "NbSe2", "film": "Ni3B", "fit": 1}, "method": "One abrupt interface between two stoichiometric slabs in vacuum, at 0 K, with the film strained to the substrate. Indices are on the axes of each space group's standard setting. Each crystal was relaxed beforehand in r²SCAN+rVV10 in VASP. The learned potential PET-MAD ranked its faces and endings, and with D3 chose the arrangement, and but for magnetic metals and some other magnets set the film's thinning and inner displacements and each slab's far face, which DFT holds as they are. r²SCAN+rVV10 in our DFT code (PAW, 480 eV, dipole correction) relaxed up to 6 Å on each side of the interface, and the same atoms of each slab alone, for up to three pairs of endings. The values are those of the pair with the highest work of separation less the cost of its two cuts, which is the potential's less what the bare slabs gain in DFT.", "check_against_measurements": {"summary": "The works were compared with published values for 30 pairs. The 6 pairs of solid elements, whose values rest on estimated surface energies, were 0.27 J/m² off (root mean square), but the 24 of a metal on a carbide, nitride or boride, mostly measured as liquid drops and then raised by 28% (the median by which the solid metals' calculated surface energies exceed their liquids' measured surface tensions), were 1.3 J/m² too high on average, and their differences hardly beat predicting none (1.15 against 1.26 J/m²). The work functions of 41 faces, nearly all of elements, were 0.31 eV off, and 0.11 eV too low on average. Works between other compounds, and the distance, are unchecked. About a fifth of the library was added after this comparison: most of its magnets, ordered alloys and semimetals, every crystal of over 24 atoms, and those with Pr, Nd or a noble gas.", "properties": {"work of separation": {"bar": "missed, with an error in a change of 1.18 J/m², against a bar of 0.45 and 1.44 for predicting no change", "least_change_taken_as_resolved": "1.45 J/m²"}, "contact potential": {"bar": "missed, with an error in a change of 0.41 eV, against a bar of 0.30 and 0.82 for predicting no change", "least_change_taken_as_resolved": "0.45 eV"}}}, "warnings": ["Nothing tests how far the two crystals would react in time, or whether this interface could be grown. Other faces, endings or oxygen contents can give very different values."], "substrate": {"formula": "NbSe2", "space_group": "P6_3/mmc", "lattice_lengths_A": [3.467, 3.467, 12.687], "face": "(0001)", "cells_in_the_ending": 1, "outer_planes_before_relaxing": "Se, Nb at 1.7 Å", "on_the_relaxed_bare_face": "each element's outermost atom lies at a depth of 0.0 Å for Se and 1.7 Å for Nb", "bare_work_function_eV": 5.79}, "film": {"formula": "Ni3B", "space_group": "Pnma", "lattice_lengths_A": [5.139, 6.54, 4.328], "face": "(010)", "cells_in_the_ending": 1, "outer_planes_before_relaxing": "Ni₂, Ni₂ at 0.8 Å, Ni₂B₂ at 2.0 Å", "on_the_relaxed_bare_face": "each element's outermost atom lies at a depth of 0.0 Å for Ni and 1.8 Å for B", "note": "The lattice lengths are the unstrained crystal's, and the bare levels the strained film's.", "bare_work_function_eV": 4.85}, "fit": "4 cells of Ni₃B(010) on 9 of NbSe₂(0001), with [10-2] along [11-20], in 93.7 Å² and 182 atoms; the film is strained by +4.1% and +1.2% in the plane and −2.1% along its normal", "values": {"work_of_separation_J_per_m2": 2.3, "shortest_distance_across_A": 2.18, "contact_potential_eV": -0.94}, "standard_errors": {}, "definitions": {"work_of_separation_J_per_m2": "The energy to part the interface into two relaxed slabs, with the film still strained.", "shortest_distance_across_A": "The shortest distance between an atom of the substrate and one of the film.", "contact_potential_eV": "The film's work function less the substrate's, on the bare faces that join."}, "search": ["the learned potential PET-MAD, with D3's dispersion, relaxed 30 placings of 3 pairs of endings, and has a work of separation of 2.53 J/m² for this one", "NbSe₂ ends, before relaxing and in one cell of its face, in Se, Nb at 1.7 Å", "Ni₃B ends, before relaxing and in one cell of its face, in Ni₂, Ni₂ at 0.8 Å, Ni₂B₂ at 2.0 Å"], "other_endings": ["in the same DFT with Ni₃B ending in Ni₂, Ni₂B₂ at 1.2 Å, Ni₂ at 2.5 Å, which ranks 0.11 J/m² behind: contact potential −1.43 eV and work of separation 2.04 J/m², with a bare work function of 4.36 eV for Ni₃B and Ni–Se nearest across (its joined cell's furthest atom, of Ni, moved 0.33 Å)", "in the same DFT with Ni₃B ending in Ni₂B₂, Ni₂ at 1.2 Å, Ni₂ at 2.0 Å, which ranks 1.05 J/m² behind: contact potential −0.63 eV and work of separation 1.24 J/m², with a bare work function of 5.16 eV for Ni₃B and B–Se nearest across (its joined cell's furthest atom, of B, moved 0.36 Å)"], "bonding": "shortest distance across 2.18 Å (Ni–Se, the film's atom first); contacts within 1.17 times their covalent radii and 0.7 Å of both atoms' shortest: Ni–Se 21.4 per nm² at 2.18–2.79 Å, Ni–Nb 1.1 per nm² at 3.01 Å", "structure": {"cell_A": [[10.4, 0.0, 0.0], [-5.2, 9.006, 0.0], [0.0, 0.0, 35.84]], "symbols": "Se Nb Se Se Nb Se Se Nb Se Se Nb Se Se Nb Se Se Nb Se Se Nb Se Se Nb Se Se Nb Se Se Nb Se Se Nb Se Se Nb Se Se Nb Se Se Nb Se Se Nb Se Se Nb Se Se Nb Se Se Nb Se Ni Ni B B Ni Ni Ni Ni Ni Ni B B Ni Ni Ni Ni Ni Ni B B Ni Ni Ni Ni Ni Ni B B Ni Ni Ni Ni Ni Ni B B Ni Ni Ni Ni Ni Ni B B Ni Ni Ni Ni Ni Ni B B Ni Ni Ni Ni Ni Ni B B Ni Ni Ni Ni Ni Ni B B Ni Ni Ni Ni Ni Ni B B Ni Ni Ni Ni Ni Ni B B Ni Ni Ni Ni Ni Ni B B Ni Ni Ni Ni Ni Ni B B Ni Ni Ni Ni Ni Ni B B Ni Ni Ni Ni Ni Ni B B Ni Ni Ni Ni Ni Ni B B Ni Ni Ni Ni", "substrate_atoms": 54, "positions_from_the_learned_potential_A": [[-0.01, 2.0, 6.58], [10.39, 0.0, 8.24], [-0.01, 2.01, 9.89], [1.75, 1.04, 12.89], [-0.0, 0.06, 14.44], [1.62, 0.96, 16.38], [-1.74, 5.0, 6.58], [8.66, 3.0, 8.24], [-1.74, 5.01, 9.89], [0.04, 4.03, 12.9], [8.63, 2.99, 14.38], [-0.19, 3.98, 16.14], [-3.48, 8.01, 6.58], [6.93, 6.01, 8.24], [-3.47, 8.01, 9.89], [-1.71, 7.03, 12.88], [-3.43, 5.97, 14.43], [-1.8, 6.97, 16.26], [3.46, 2.0, 6.58], [3.46, 0.0, 8.24], [3.46, 2.01, 9.89], [5.1, 0.93, 12.82], [3.41, 0.0, 14.58], [5.2, 1.02, 16.21], [1.72, 5.0, 6.58], [1.73, 3.0, 8.24], [1.73, 5.01, 9.89], [3.36, 3.95, 12.83], [1.72, 2.98, 14.62], [3.57, 4.06, 16.18], [-0.01, 8.01, 6.58], [-0.01, 6.01, 8.24], [-0.01, 8.01, 9.89], [1.66, 6.98, 12.81], [-0.01, 6.04, 14.57], [1.83, 7.02, 16.22], [6.92, 2.0, 6.58], [6.93, 0.0, 8.24], [6.93, 2.01, 9.89], [8.61, 0.95, 12.79], [1.65, 8.96, 14.45], [8.56, 1.01, 16.04], [5.19, 5.0, 6.58], [5.19, 3.0, 8.24], [5.19, 5.01, 9.89], [6.87, 3.99, 12.77], [5.12, 2.94, 14.42], [6.86, 3.89, 16.04], [3.46, 8.01, 6.58], [3.46, 6.01, 8.24], [3.46, 8.01, 9.89], [5.19, 7.01, 12.82], [3.39, 5.97, 14.42], [5.19, 6.99, 15.94], [5.66, 0.37, 29.26], [5.25, 3.14, 29.26], [8.02, 3.79, 29.13], [5.01, 5.06, 29.13], [6.74, 4.91, 28.25], [7.27, 2.22, 28.25], [4.98, 1.72, 27.29], [4.43, 4.4, 27.29], [6.07, 6.24, 26.15], [6.46, 3.47, 26.15], [3.79, 2.82, 26.1], [6.66, 1.48, 26.1], [4.43, 4.38, 24.92], [4.99, 1.7, 24.92], [7.31, 2.21, 24.13], [6.74, 4.89, 24.13], [5.66, 0.34, 22.93], [5.29, 3.14, 22.93], [7.93, 3.77, 22.93], [5.08, 5.13, 22.93], [6.75, 4.87, 21.73], [7.29, 2.23, 21.72], [5.01, 1.71, 20.89], [4.47, 4.38, 20.91], [6.14, 6.32, 19.88], [6.45, 3.48, 19.69], [3.86, 2.84, 19.66], [6.69, 1.49, 19.67], [4.3, 4.42, 18.46], [5.05, 1.71, 18.47], [7.44, 2.27, 17.8], [6.64, 5.08, 17.93], [3.06, 4.88, 29.26], [2.65, 7.64, 29.26], [5.42, 8.29, 29.13], [7.61, 0.55, 29.13], [9.34, 0.41, 28.25], [4.68, 6.72, 28.25], [2.38, 6.22, 27.29], [1.83, 8.9, 27.29], [8.67, 1.74, 26.15], [3.86, 7.97, 26.15], [1.19, 7.33, 26.1], [4.06, 5.98, 26.1], [1.83, 8.88, 24.92], [2.39, 6.21, 24.92], [4.71, 6.71, 24.13], [9.34, 0.38, 24.13], [3.06, 4.85, 22.93], [2.69, 7.64, 22.93], [5.33, 8.27, 22.93], [7.68, 0.63, 22.93], [9.34, 0.42, 21.75], [4.69, 6.7, 21.76], [2.36, 6.2, 20.94], [1.79, 8.93, 20.93], [8.69, 1.81, 19.78], [3.76, 7.97, 19.91], [1.17, 7.34, 19.74], [4.04, 5.97, 19.78], [1.73, 8.86, 18.52], [2.42, 6.34, 18.52], [4.79, 6.86, 18.09], [9.29, 0.24, 18.01], [-3.44, 7.13, 29.26], [1.35, 0.88, 29.26], [4.12, 1.53, 29.13], [1.12, 2.8, 29.13], [2.84, 2.66, 28.25], [-1.82, 8.97, 28.25], [-4.12, 8.47, 27.29], [0.53, 2.15, 27.29], [2.17, 3.99, 26.15], [2.56, 1.22, 26.15], [-0.11, 0.57, 26.1], [-2.44, 8.23, 26.1], [0.53, 2.13, 24.92], [-4.11, 8.46, 24.92], [-1.79, 8.96, 24.13], [2.84, 2.64, 24.13], [-3.44, 7.1, 22.93], [1.39, 0.89, 22.93], [4.03, 1.52, 22.93], [1.18, 2.88, 22.93], [2.87, 2.63, 21.74], [-1.78, 8.97, 21.72], [-4.12, 8.5, 20.96], [0.57, 2.13, 20.95], [2.24, 4.02, 19.82], [2.64, 1.24, 19.73], [-0.13, 0.57, 19.78], [-2.47, 8.24, 19.79], [0.47, 2.09, 18.55], [-4.0, 8.61, 18.54], [3.46, 0.02, 17.53], [2.7, 2.64, 17.78], [-0.84, 2.63, 29.26], [-1.25, 5.39, 29.26], [1.52, 6.04, 29.13], [-1.48, 7.31, 29.13], [0.24, 7.17, 28.25], [0.78, 4.47, 28.25], [-1.52, 3.97, 27.29], [-2.07, 6.65, 27.29], [-0.43, 8.5, 26.15], [-0.04, 5.72, 26.15], [-2.71, 5.08, 26.1], [0.16, 3.73, 26.1], [-2.07, 6.63, 24.92], [-1.51, 3.96, 24.92], [0.81, 4.46, 24.13], [0.24, 7.14, 24.13], [-0.84, 2.6, 22.93], [-1.21, 5.39, 22.93], [1.43, 6.02, 22.93], [-1.42, 7.38, 22.93], [0.25, 7.17, 21.73], [0.79, 4.46, 21.74], [-1.51, 3.96, 20.93], [-2.05, 6.64, 20.96], [-0.47, 8.49, 19.66], [-0.07, 5.72, 19.8], [-2.67, 5.1, 19.72], [0.17, 3.71, 19.75], [-2.11, 6.71, 18.57], [-1.43, 4.04, 18.5], [0.94, 4.46, 17.98], [0.16, 6.94, 17.76]], "relaxed_positions_A": [[-0.01, 2.0, 6.58], [10.39, 0.0, 8.24], [-0.01, 2.01, 9.89], [1.73, 1.02, 12.91], [0.01, 0.06, 14.49], [1.64, 0.97, 16.42], [-1.74, 5.0, 6.58], [8.66, 3.0, 8.24], [-1.74, 5.01, 9.89], [0.03, 4.02, 12.9], [8.64, 2.99, 14.4], [-0.11, 3.99, 16.12], [-3.48, 8.01, 6.58], [6.93, 6.01, 8.24], [-3.47, 8.01, 9.89], [-1.74, 7.04, 12.9], [-3.45, 5.99, 14.46], [-1.78, 6.98, 16.27], [3.46, 2.0, 6.58], [3.46, 0.0, 8.24], [3.46, 2.01, 9.89], [5.09, 0.94, 12.83], [3.42, 0.01, 14.59], [5.19, 1.04, 16.24], [1.72, 5.0, 6.58], [1.73, 3.0, 8.24], [1.73, 5.01, 9.89], [3.39, 3.96, 12.83], [1.75, 2.98, 14.6], [3.58, 4.04, 16.2], [-0.01, 8.01, 6.58], [-0.01, 6.01, 8.24], [-0.01, 8.01, 9.89], [1.68, 6.99, 12.82], [-0.0, 6.06, 14.56], [1.81, 7.03, 16.2], [6.92, 2.0, 6.58], [6.93, 0.0, 8.24], [6.93, 2.01, 9.89], [8.62, 0.96, 12.83], [1.6, 8.98, 14.46], [8.52, 1.02, 16.05], [5.19, 5.0, 6.58], [5.19, 3.0, 8.24], [5.19, 5.01, 9.89], [6.88, 3.99, 12.81], [5.1, 2.94, 14.43], [6.87, 3.9, 16.05], [3.46, 8.01, 6.58], [3.46, 6.01, 8.24], [3.46, 8.01, 9.89], [5.17, 7.02, 12.84], [3.38, 5.95, 14.43], [5.15, 6.97, 15.98], [5.67, 0.37, 29.31], [5.26, 3.13, 29.31], [8.03, 3.78, 29.17], [5.03, 5.05, 29.17], [6.75, 4.91, 28.29], [7.29, 2.21, 28.29], [4.99, 1.72, 27.33], [4.44, 4.4, 27.33], [6.08, 6.24, 26.2], [6.47, 3.47, 26.2], [3.81, 2.82, 26.14], [6.67, 1.47, 26.14], [4.44, 4.38, 24.96], [5.0, 1.7, 24.96], [7.32, 2.21, 24.18], [6.75, 4.88, 24.18], [5.67, 0.34, 22.97], [5.3, 3.13, 22.97], [7.94, 3.77, 22.97], [5.09, 5.13, 22.97], [6.75, 4.86, 21.77], [7.3, 2.22, 21.76], [5.02, 1.72, 20.93], [4.46, 4.38, 20.96], [6.17, 6.35, 19.92], [6.45, 3.47, 19.74], [3.86, 2.85, 19.69], [6.69, 1.48, 19.7], [4.32, 4.43, 18.5], [5.04, 1.71, 18.51], [7.43, 2.25, 17.84], [6.65, 5.06, 17.98], [3.07, 4.87, 29.31], [2.66, 7.64, 29.31], [5.43, 8.29, 29.17], [7.63, 0.55, 29.17], [9.35, 0.41, 28.29], [4.69, 6.72, 28.29], [2.39, 6.22, 27.33], [1.84, 8.9, 27.33], [8.68, 1.74, 26.2], [3.87, 7.97, 26.2], [1.21, 7.32, 26.14], [4.07, 5.98, 26.14], [1.84, 8.88, 24.96], [2.4, 6.2, 24.96], [4.72, 6.71, 24.18], [9.35, 0.38, 24.18], [3.07, 4.84, 22.97], [2.7, 7.64, 22.97], [5.34, 8.27, 22.97], [7.69, 0.62, 22.97], [9.34, 0.4, 21.79], [4.71, 6.7, 21.79], [2.37, 6.22, 20.98], [1.78, 8.92, 20.97], [8.7, 1.8, 19.82], [3.76, 7.98, 19.92], [1.18, 7.32, 19.74], [4.06, 5.97, 19.81], [1.73, 8.87, 18.54], [2.47, 6.34, 18.55], [4.85, 6.85, 18.13], [9.3, 0.23, 18.0], [-3.43, 7.13, 29.31], [1.36, 0.88, 29.31], [4.13, 1.53, 29.17], [1.13, 2.8, 29.17], [2.85, 2.66, 28.29], [-1.81, 8.97, 28.29], [-4.11, 8.47, 27.33], [0.54, 2.14, 27.33], [2.18, 3.99, 26.2], [2.57, 1.21, 26.2], [-0.09, 0.57, 26.14], [-2.43, 8.23, 26.14], [0.54, 2.13, 24.96], [-4.1, 8.46, 24.96], [-1.78, 8.96, 24.18], [2.85, 2.63, 24.18], [-3.43, 7.1, 22.97], [1.4, 0.88, 22.97], [4.04, 1.52, 22.97], [1.19, 2.87, 22.97], [2.87, 2.62, 21.77], [-1.76, 8.98, 21.76], [-4.09, 8.52, 20.99], [0.56, 2.13, 20.98], [2.24, 4.05, 19.87], [2.62, 1.25, 19.77], [-0.12, 0.56, 19.79], [-2.45, 8.25, 19.79], [0.45, 2.09, 18.58], [-3.98, 8.65, 18.55], [3.49, 0.0, 17.6], [2.69, 2.67, 17.86], [-0.83, 2.62, 29.31], [-1.24, 5.38, 29.31], [1.53, 6.03, 29.17], [-1.47, 7.3, 29.17], [0.25, 7.16, 28.29], [0.79, 4.47, 28.29], [-1.51, 3.97, 27.33], [-2.06, 6.65, 27.33], [-0.42, 8.49, 26.2], [-0.03, 5.72, 26.2], [-2.69, 5.07, 26.14], [0.17, 3.73, 26.14], [-2.06, 6.63, 24.96], [-1.5, 3.95, 24.96], [0.82, 4.46, 24.18], [0.25, 7.14, 24.18], [-0.83, 2.59, 22.97], [-1.2, 5.39, 22.97], [1.44, 6.02, 22.97], [-1.41, 7.38, 22.97], [0.25, 7.17, 21.77], [0.81, 4.45, 21.78], [-1.51, 3.96, 20.99], [-2.05, 6.65, 21.0], [-0.46, 8.5, 19.72], [-0.09, 5.72, 19.87], [-2.66, 5.1, 19.76], [0.17, 3.71, 19.78], [-2.08, 6.7, 18.59], [-1.45, 4.04, 18.57], [0.91, 4.47, 18.04], [0.21, 6.93, 17.83]], "largest_force_eV_per_A": 0.023}, "run_times": ["structure search with the learned potential PET-MAD and D3 (182 atoms): 280 s on 16 vCPUs (AMD EPYC).", "r²SCAN+rVV10 relaxation of a slab in our DFT code, 7 runs (54 to 182 atoms): 44 to 557 s each on 16 vCPUs (AMD EPYC, Intel Xeon).", "r²SCAN+rVV10 single point of a slab in our DFT code, 7 runs (54 to 182 atoms): 33 to 879 s each on 16 vCPUs (AMD EPYC)."]}